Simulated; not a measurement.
{"formula": "BaTi10O20", "space_group": "P-1", "property": "effective masses", "method": {"name": "r²SCAN+U without spin–orbit coupling or phonons, as the bare bands' conductivity masses, averaged over each edge's carriers at 300 K", "program": "The DFT code and BoltzTraP2 26.3.1"}, "notes": ["A carrier's mass is the harmonic mean over directions.", "The distance to the next band is the least at one k-point, among the states within 0.1 eV of the edge.", "A density-of-states mass is that of one band with both spins which would hold as many carriers.", "The moments are held in their order, which a real crystal may have lost at 300 K. Another order, even of nearly the same energy, can halve or double a heavy mass.", "Values are capped at 50 mₑ. A heavier mass is only rough, and the interpolation's noise can make it far too light.", "The calculated cell is nearly 5 copies of a smaller one. That folds the bands, so the next band can be the same one, brought from another wavevector.", "These masses can depend strongly on the U, and with the same U two codes differed by a quarter in one of our tests. Real carriers in such a crystal may hop as small polarons, which are left out.", "The remaining notes are on the crystal's structure and ground state.", "r²SCAN+U can choose the wrong magnetic order, or give one to a crystal that really has none.", "A U can give moments to a compound with one d electron that really has none, as it does the metal SrVO₃, and VO₂, whose ions really pair."], "caution": "Some of these results are doubtful; see the notes after them.", "structure": {"cell": {"a": 8.441, "b": 10.354, "c": 10.372, "alpha": 88.41, "beta": 68.31, "gamma": 67.2}, "sites": [["Ba", "2i", 0.0015, 0.3004, 0.2927], ["Ti", "2i", 0.1788, 0.2141, 0.6827], ["Ti", "2i", 0.1799, 0.8092, 0.2805], ["Ti", "2i", 0.18, 0.6044, 0.0819], ["Ti", "2i", 0.1893, 0.3984, 0.8898], ["Ti", "2i", 0.1898, 1.0009, 0.4856], ["Ti", "2i", 0.4757, 0.4508, 0.2647], ["Ti", "2i", 0.4762, 0.05, 0.8672], ["Ti", "2i", 0.4819, 0.8449, 0.6637], ["Ti", "2i", 0.4913, 0.6403, 0.457], ["Ti", "2i", 0.4927, 0.2476, 0.0659], ["O", "2i", 0.0407, 0.6123, 0.9684], ["O", "2i", 0.0453, 0.0088, 0.3675], ["O", "2i", 0.0422, 0.4077, 0.7626], ["O", "2i", 0.0465, 0.2023, 0.5625], ["O", "2i", 0.0431, 0.8049, 0.1728], ["O", "2i", 0.2946, 0.4006, 0.0346], ["O", "2i", 0.2957, 0.7992, 0.4228], ["O", "2i", 0.3014, -0.0001, 0.6172], ["O", "2i", 0.3044, 0.191, 0.8107], ["O", "2i", 0.2968, 0.6063, 0.221], ["O", "2i", 0.3515, 0.524, 0.4781], ["O", "2i", 0.3547, 0.3112, 0.2664], ["O", "2i", 0.3603, 0.1189, 0.0639], ["O", "2i", 0.3656, 0.7162, 0.6642], ["O", "2i", 0.3657, 0.9173, 0.8623], ["O", "2i", 0.3647, 0.444, 0.7322], ["O", "2i", 0.3653, 0.0459, 0.3329], ["O", "2i", 0.3711, 0.2434, 0.5314], ["O", "2i", 0.368, 0.6458, 0.9383], ["O", "2i", 0.3736, 0.8437, 0.1349]], "relaxed_in": "r²SCAN+U (U = 1.4 eV on Ti)", "starting_structure": "a calculated one from the Materials Project"}, "values": {"electron_mass_mₑ": 5.9, "electron_masses_by_direction_mₑ": {"at 13° from [111]": 3.6, "at 26° from [1−1−1]": 7.2, "at 14° from [01−1]": 11}, "electron_density_of_states_mass_mₑ": 4.4, "effective_density_of_conduction_states_at_300_K_per_cm3": 2.3e+20, "distance_to_the_next_conduction_band_of_its_spin_eV": 0.0, "distance_to_the_conduction_bottom_of_the_other_spin_eV": 0.04, "hole_mass_mₑ": 22, "hole_masses_by_direction_mₑ": {"at 5° from a": 8.6, "at 2° from [1−1−1]": "over 50", "at 2° from [01−1]": "over 50"}, "hole_density_of_states_mass_mₑ": 6.8, "effective_density_of_valence_states_at_300_K_per_cm3": 4.5e+20, "distance_to_the_next_valence_band_of_its_spin_eV": 0.03, "distance_to_the_valence_top_of_the_other_spin_eV": 2.76}, "ground_state": {"method": "r²SCAN+U", "program": "dft", "energy_above_hull_meV_per_atom": 11, "magnetic_order": "ferromagnetic", "kind_of_order_is_decided_in_this_method": false}, "notes_on_the_results": {"notes": ["Holes: 8.60 mₑ at 5° from a, 67 at 2° from [1−1−1] and 200 at 2° from [01−1], with a harmonic mean of 22.0. Their density-of-states mass, that of one band with both spins which would hold as many carriers as all their valleys do, is 6.81 mₑ. At the edge's own wavevector, the next band of its spin lies 0.11 eV lower. Among the states within 0.1 eV of the edge, that vertical distance falls to about 0.03 eV. The other spin's edge lies about 2.76 eV lower.", "The gap of these bands, 0.58 eV, is well under HSE06's, 1.21, but HSE06 can overstate the gaps of such compounds, so either may be the nearer.", "The real crystal may be a metal, without these band edges.", "The remaining notes are on the crystal's structure and ground state.", "The magnetic order is undecided, since the lowest states are too close to rank with confidence.", "The gap depends on the order: in r²SCAN+U and on the same k-points, another state, with opposed spins and no net moment, has a gap that is 0.08 eV wider."], "on_the_method": {"known_error": "We have no test on magnets or on bands as narrow as its electrons' and holes', whose masses depend strongly on the functional and the U, and whose real carriers often hop as small polarons."}}, "run_times": {"this_property": ["r²SCAN+U single point with band energies, 6 runs (62 atoms, 72 k-points, spin-polarised): from 3.0 min (bands at 1 k-point) to 21 min (bands at 320 k-points) on 16 vCPUs (Intel Xeon), summing to 64 min.", "BoltzTraP2, band interpolation and Boltzmann transport (62 atoms, 30 bands, 362 irreducible k-points): 11 s on 4 vCPUs (AMD EPYC).", "Together these used 17 vCPU-hours."]}}